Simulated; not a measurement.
{"formula": "NiSc7Cl12", "space_group": "R-3", "property": "surface energy and band edges", "of": {"face": "(3 1 -4 2)", "termination": "Sc, with NiSc5Cl12 at 0.20 Å beneath it as cut"}, "method": {"name": "r²SCAN on a slab, with HSE06 for the band edges that are marked so", "program": "dft", "known_error": "Magnets with a gap are untested, and on ten faces of other crystals ionisation energies were on average 0.8 eV too low in r²SCAN and 0.4 eV off in HSE06, and up to 1.7 and 1.1 too low."}, "notes": ["The slab was started in the crystal's magnetic order, and no other was tried at the face.", "The band edges are the crystal's own, and leave out the face's states in the gap.", "The moments are sizes, for each element's outermost atoms, however deep those lie. Each is within a sphere whose radius is about 0.4 of its atom's shortest bond, so a change in that bond at the face changes the value by that alone.", "The cut breaks 6.8 Sc–Cl (2.57 to 2.73 Å) and 1.1 Ni–Sc (2.41 Å) bonds per nm², for the two new faces together.", "The slab's atoms weren't shaken in DFT, so any distortion that orders the orbitals at the face may have been missed. In our tests with a U on six faces whose ions have a choice of orbitals, shaking lowered two surface energies, by 12 and 23%.", "The slab is bare and stoichiometric. A learned potential (PET-OMat) chose its cut and starting positions, from which r²SCAN relaxed it, with its middle held. A reconstruction may have been missed.", "The remaining notes are on the crystal's structure and ground state.", "r²SCAN can choose the wrong magnetic order, or give one to a crystal that really has none."], "caution": "Some of these results are doubtful; see the notes after them.", "structure": {"cell": {"a": 13.258, "c": 9.09}, "sites": [["Ni", "3a", 0, 0, 0], ["Sc", "3b", 0, 0, 0.5], ["Sc", "18f", 0.0439, 0.1662, 0.8481], ["Cl", "18f", 0.0233, 0.5844, 0.6584], ["Cl", "18f", 0.0487, 0.1763, 0.3357]], "relaxed_in": "r²SCAN", "starting_structure": "a calculated one from the Open Quantum Materials Database", "slab": {"atoms": 120, "thickness_A": 15.6, "surface_cell": {"a": 8.23, "b": 21.54, "gamma": 85.9}}}, "values": {"surface_energy_J_per_m2": 0.47, "ionisation_energy_eV": 3.5, "electron_affinity_eV": 3.25, "ionisation_energy_hse06_eV": 3.84, "electron_affinity_hse06_eV": 2.89, "gap_at_face_eV": 0.11, "filled_surface_states_above_valence_top_eV": 0.14, "tensile_surface_stress_averaged_over_directions_N_per_m": 0.5, "outer_atoms_move_out_from_slab_middle_A": {"Sc": -0.3}, "moment_within_spheres_of_topmost_atoms_μB": {"Sc": 0.26}, "their_moment_within_spheres_in_the_crystal_μB": {"Sc": 0.02}}, "ground_state": {"method": "r²SCAN", "program": "dft", "energy_above_hull_meV_per_atom": 0, "magnetic_order": "ferromagnetic", "kind_of_order_is_decided_in_this_method": false}, "notes_on_the_results": {"notes": ["Relaxing moves Cl atoms by up to 1.1 Å, so the values are of a face that has rearranged, and may no longer end as it was cut.", "The band edges in HSE06 rest on its gap for the crystal, of 0.96 eV. If this gap lies between the filled and the empty d levels of Ni, HSE06 may overstate it, since in pyrite it sets such levels over 1 eV farther apart than GW does (Zhang and Jiang, 2021, Front. Chem. 9, 747972).", "Another cut of this face, which the learned potential puts about as low or lower, wasn't calculated to the end or failed a check.", "The remaining notes are on the crystal's structure and ground state.", "The magnetic order is undecided, since the lowest states are too close to rank with confidence. The spins lie 8.2 Å or more apart and hardly couple, so they would be paramagnetic at all but the lowest temperatures.", "Without a U, the gap in r²SCAN of a compound with moments on an open d shell can be several times too narrow."]}, "run_times": {"this_property": ["The learned potential PET-OMat, first guess at the structure, which DFT may not use (20 atoms): 10 s on 4 vCPUs (AMD EPYC).", "The learned potential PET-OMat, screening and relaxations of candidate slabs, 4 runs: from 61 s (at most 96 atoms, 1 face) to 5.4 min (at most 200 atoms, 3 faces) on 16 vCPUs (Intel Xeon), summing to 11 min.", "r²SCAN relaxation in a fixed cell, 7 runs (spin-polarised, cell with vacuum): from 39 s (60 atoms, 9 k-points, 2 steps) to 7.3 min (80 atoms, 6 k-points, 8 steps) on 16 vCPUs, summing to 29 min.", "r²SCAN single point, 14 runs (spin-polarised): from 32 s (40 atoms, 4 k-points, cell with vacuum) to 12 min (120 atoms, 21 k-points, cell with vacuum) on 16 vCPUs, summing to 61 min.", "r²SCAN single point (120 atoms, 21 k-points, spin-polarised, cell with vacuum): 46 min on 32 vCPUs (Intel Xeon).", "r²SCAN single point with band energies, 4 runs (spin-polarised): from 16 s (20 atoms, 54 k-points, bands at 1 k-point) to 14 min (120 atoms, 21 k-points, bands at 11 k-points, cell with vacuum) on 16 vCPUs (Intel Xeon), summing to 25 min.", "r²SCAN single point with band energies (20 atoms, 3×3×3 k-mesh, bands at 1 k-point, spin-polarised): 31 s on 4 vCPUs (Intel Xeon).", "HSE06 single point with band energies (20 atoms, 3×3×3 k-mesh, bands at 3 k-points, spin-polarised): 2.2 min on 16 vCPUs (Intel Xeon).", "PBEsol+U single point (20 atoms, 2×2×2 k-mesh, spin-polarised): 15 s on 4 vCPUs (AMD EPYC).", "HSE06 single point (20 atoms, 3×3×3 k-mesh, spin-polarised): 3.2 min on 16 vCPUs (AMD EPYC).", "HSE06 single point, 2 runs (4 k-points, spin-polarised, cell with vacuum): 6.1 min (40 atoms) and 16 min (60 atoms) on 16 vCPUs (Intel Xeon).", "HSE06 single point (80 atoms, 3 k-points, spin-polarised, cell with vacuum): 22 min on 32 vCPUs (Intel Xeon).", "Together these used 77 vCPU-hours.", "These runs were for 4 cuts of its faces together."]}}